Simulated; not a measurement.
{"formula": "ZnGa2SeS3", "space_group": "P1", "property": "dielectric response", "method": {"name": "r²SCAN perturbation theory, at 0 K", "program": "dft", "known_error": "In our tests against measurements, in r²SCAN, electronic permittivities of main-group and closed-shell compounds were typically 4% too high (65 crystals), and static ones under 20 were 4% off (85, mostly measured at room temperature)."}, "notes": ["The indices and the reflectance, at normal incidence, hold well below the gap and above the vibrations, and the polarisability is by Clausius and Mossotti's relation. A single permittivity is a mean over directions, and the single index and the reflectance follow from the mean electronic permittivity. The principal indices are listed lowest first, and the birefringence is their spread.", "Tensors have x along a and y in the plane of a and b, and a Born tensor is that of the atom at its site's listed position, with a row for each direction of the field. An element's sites are numbered in the structure's order.", "The listed frequencies are harmonic, at Γ and transverse, with each degenerate set given once. Stability away from Γ wasn't calculated.", "The static permittivity is for a cell that keeps its shape, so it leaves out any part from a piezoelectric strain.", "The remaining notes are on the crystal's structure and ground state.", "The gap in r²SCAN is typically 20 to 30% too narrow, by our tests."], "caution": "Some of these results are doubtful; see the notes after them.", "values": {"static_permittivity": 8.9, "electronic_permittivity": 5.8, "ionic_permittivity": 3.1, "refractive_index": 2.41, "principal_refractive_indices": [2.397, 2.403, 2.427], "birefringence": 0.03, "reflectance_below_the_gap": 0.171, "electronic_polarisability_Å3_per_formula_unit": 22.4, "static_permittivity_tensor": [[8.76, -0.14, 0.11], [-0.14, 8.71, 0.18], [0.11, 0.18, 9.23]], "electronic_permittivity_tensor": [[5.76, -0.02, -0.02], [-0.02, 5.76, 0.02], [-0.02, 0.02, 5.88]], "born_charges_e": [{"site": "Zn", "mean": 2.03, "tensor": [[2.13, -0.32, 0.04], [0.28, 2.19, -0.02], [0.04, -0.04, 1.75]]}, {"site": "Ga1", "mean": 2.66, "tensor": [[2.75, 0.5, -0.01], [-0.55, 2.69, 0.04], [-0.03, 0.06, 2.53]]}, {"site": "Ga2", "mean": 2.65, "tensor": [[2.39, -0.18, 0], [0.19, 2.4, -0.01], [0.04, 0.06, 3.17]]}, {"site": "Se", "mean": -1.56, "tensor": [[-1.44, 0.38, -0.36], [0.39, -1.68, -0.49], [-0.34, -0.42, -1.57]]}, {"site": "S1", "mean": -1.92, "tensor": [[-2.01, -0.37, -0.53], [-0.36, -1.77, 0.23], [-0.5, 0.27, -1.98]]}, {"site": "S2", "mean": -1.91, "tensor": [[-1.98, -0.38, 0.5], [-0.35, -1.79, -0.36], [0.51, -0.38, -1.96]]}, {"site": "S3", "mean": -1.94, "tensor": [[-1.83, 0.38, 0.37], [0.39, -2.05, 0.6], [0.28, 0.46, -1.94]]}], "infrared_active_frequencies_cm-1": [96, 105, 107, 125, 136, 160, 198, 215, 242, 254, 256, 270, 315, 320, 334, 347, 353, 355], "permittivity_that_each_adds": [0.14, 0.1, 0.04, 0.03, 0.02, 0.38, 0.11, 0.22, 0.21, 0.07, 0.23, 0.17, 0.29, 0.52, 0.26, 0.15, 0.03, 0.13], "other_optical_frequencies_cm-1": [], "highest_polar_longitudinal_frequency_cm-1": 387}, "structure": {"cell": {"a": 5.367, "b": 5.395, "c": 6.439, "alpha": 113.85, "beta": 113.92, "gamma": 90.7}, "sites": [["Zn", "1a", 0, 0, 0], ["Ga", "1a", 0.5099, 0.4934, 0.0032], ["Ga", "1a", 0.7643, 0.2554, 0.5097], ["Se", "1a", 0.3805, 0.8648, 0.2775], ["S", "1a", 0.1361, 0.1239, 0.7465], ["S", "1a", 0.6237, 0.6164, 0.7463], ["S", "1a", 0.8846, 0.3821, 0.2589]], "relaxed_in": "r²SCAN", "starting_structure": "a calculated one from the Open Quantum Materials Database"}, "ground_state": {"method": "r²SCAN", "program": "dft", "energy_above_hull_meV_per_atom": 4, "magnetic_order": "none"}, "notes_on_the_results": {"notes": ["The k-mesh may be coarse for the vibrations. It wasn't refined further, since a small error in their forces would change the static permittivity by under 4%.", "Of the 3.10 that the ions add to the mean permittivity, 0.52 comes from the vibration at 320 cm⁻¹ (kinetic energy 67% S and 32% Ga), 0.38 from that at 160 cm⁻¹ (50% Ga, 34% S and 12% Se) and 0.29 from that at 315 cm⁻¹ (84% S and 14% Ga). The lowest vibration that adds 0.1 or more is at 96 cm⁻¹ (34% Zn, 29% Se, 22% Ga and 15% S), and adds 0.14. The polar vibrations' mean frequency, weighted by what each adds and taken over inverse squares, is 201 cm⁻¹.", "The lowest optical vibration's kinetic energy is 34% Zn, 29% Se, 22% Ga and 15% S, and the highest one's 82% S and 17% Ga."]}, "run_times": {"this_property": ["r²SCAN DFPT Γ-point phonons, permittivity and Born charges with their ground state (7 atoms, 100 k-points, further k-points of its own for the field's response): 53 s on 16 vCPUs (AMD EPYC)."]}}